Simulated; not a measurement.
{"film": "amorphous Ga–Zn oxide (Ga:Zn = 2:1)", "defect": "one added O", "series": "Added O atoms in amorphous Ga–Zn oxide (Ga:Zn = 2:1), from site to site", "method": "Plane-wave PAW DFT in our DFT code, at the one k-point (¼, ¼, ¼) and at the film's own fixed lattice. r²SCAN found the structures, with the middle of a smooth cutoff at 330 eV in the searches and then at 540 eV. HSE06, DD-PBE0 and HISS are single points at those structures, at 510 eV. DD-PBE0 has 1/ε∞ = 0.313 of exact exchange, by the film's calculated ε∞, and HISS is a double range-separated hybrid. An even number of electrons was relaxed without spin, and then tested for a lower magnetic state in r²SCAN, but in the hybrids only at a peroxide's saddles with a narrow gap. \"HSE06, relaxed\" is no single point, but has each structure converged again in HSE06. At each charge DFT relaxed starting structures about the site. Where a first round of those gave a form of the wanted sort, with an even number of electrons, a learned potential proposed more. The lowest form of that sort was taken, which needn't be the lowest in the cell. Where hops were searched, it then settled, step by step, into any lower minimum that it reaches with its charge kept, either over less than 0.2 eV or, if that minimum is no hop away, by a way no higher than its lowest hop. The film wasn't annealed about it. At −2 the added O is an oxide ion like the rest, and is taken to be the one that is left over when all O are matched to the perfect film's sites by the least movement. At 0 two O are bonded, as a peroxide. The first starts lay within about 3.5 Å of the chosen O, and were followed wherever they relaxed to. The charge −1, which has one hole within 4.2 Å of the added O, was searched from their forms. A single hole counts as trapped if two atoms have at least 0.45 of its spin in r²SCAN, by Hirshfeld's moments. r²SCAN tends to spread a hole, and to distort the film too little about it. It may find none where a hybrid would, and the hybrids' single points may bind one too weakly. That, or a missed form, would make the correlation energy U too low. So a hole was also relaxed in HSE06 directly, with the metals pushed back from one O near the defect, and the spin set there. It began from r²SCAN's lowest minimum, or from the form with no hole, and r²SCAN's starts may include its result. In \"HSE06, relaxed\", levels and comparisons between sites take the lower of the two forms, unless that hole went over 4.2 Å away. Where it's over 0.1 eV the lower, those comparisons leave out the other methods' values that involve this charge, as a film's means always do. They leave out those values in every method where HSE06's hole didn't stay at the defect, and r²SCAN's lies over 0.2 eV above one that spread or went elsewhere. A formation energy has the Fermi level at the same method's conduction edge, counts O from ½O₂ at rest, and has Kumagai and Oba's correction for a charge's images. A level (q/q′) is the Fermi level at which those charges' lowest forms tie. Unless they say otherwise, levels are counted from the same method's conduction edge in the perfect cell, with its atoms at rest, so a positive one is in the band. The valence edge is that cell's highest filled level, and a level under it means that the holes would rather be in the band. Two charges' forms may lie at different places, and what is calculated from both then includes the energy of that move. The edges are from a 2×2×2 mesh through Γ. Electrons that spread over more than a quarter of the atoms are the band's, and give no value. Atoms' charges and spins, lengths and harmonic wavenumbers are r²SCAN's, the last with all but the defect's own atoms held. A free energy adds the ideal gases, those atoms' modes and an O₂'s spin states, less the chosen O's three modes for each O of the film that those atoms include or replace, and no other change in the film's vibrations or edges. To see whether the glass itself had relaxed, each of r²SCAN's forms was undone and relaxed, which can miss a gain. A form one hop away wasn't, and may include one. It's the end of a hop that was recorded, and others may end lower. In, Ga and Zn count as bonded to O, F or N within 2.65, 2.35 and 2.5 Å, and to Cl within 0.35 more. Two anions are bonded within 2.1 Å, or 2.3 with Cl. A metal's count of O leaves out an added O₂. Its bond to O is broken or made if it passes that length by 0.15 Å on both sides. Coordinates are in Å from the middle of the defect's anions, or from the O that has most of a lone hole, as are a form's distances to the chosen site and to other forms. The film's change leaves out any atom that is added or taken out, with its bonds.", "film's_making": "The film is modelled by 8 cubic, periodic and stoichiometric cells of 168 atoms, with no surface and no hydrogen of their own. A learned potential cooled each from a melt, at 10 K/ps from 1,900 to 700 K, at no pressure. r²SCAN relaxed the cells to zero pressure, though a cube keeps a shear stress of about 1 GPa, and aged them: it put a vacancy (neutral, and +2) or a proton at each O, or a hydride beside each metal atom, relaxed, undid that and relaxed again, and kept any form that was over 0.04 eV lower with no O–O or metal–metal bond. A wider search can still find lower ones. A sputtered or ALD film isn't made so, and its structure may differ.", "known_errors": "At 30 sites of ten such defects in three compositions, r²SCAN's search was repeated with up to twice the starts and other random shakes. Of their 55 forms, 51 kept their energy within 0.05 eV. The other four differed by 0.3 to 0.5 eV (20 to 35% of r²SCAN's mean gap), two each way, so a search can miss a lower form. In cells four times as large, relaxed again in r²SCAN at the lower cutoff and with no new search, 55 formation energies moved by 0.13 eV, and 39 levels by 0.12 (root mean squares; both about 9% of that gap). Those of charged added O, of two holes and of two trapped electrons moved by up to 0.5. At the same structures, 16 r²SCAN levels differed in VASP by 0.04 eV, and 47 formation energies by 0.08 (root mean squares; 3 and 6% of that gap). From each method's conduction edge, 27 two-electron levels of added O, and of N, F or Cl in an O's place, lay on average 0.60 eV higher in r²SCAN than in the RPA with G₀W₀'s edge, and 0.42 higher in HSE06 (20 and 14% of G₀W₀'s gap). DD-PBE0's and HISS's differed from the RPA's by 2 and 4% of it (root mean squares).", "lab_check": "No energy or level of this defect in an amorphous film was compared with a measurement, so those and their trends with composition are unchecked. We found no sound measured energy of a peroxide of In, Ga or Zn. In crystals, the enthalpies of making Li₂O₂, SrO₂ and BaO₂ from their metals' oxides and O₂ were compared with measured ones, at 298 K and with r²SCAN's harmonic modes. HSE06's were too high by 0.29 eV for each added O (a root mean square; 49% of their size), which misses our bar of 0.2 eV, DD-PBE0's by 49%, HISS's by 41% and r²SCAN's by 27%. HSE06's changes between metals were off by 17% of the measured changes, within our bar of 50%. HSE06's gap of amorphous InGaZnO₄ is 21% under measured ones, and DD-PBE0's and HISS's are 8 to 9% over.", "cell": {"atoms": "Ga48 Zn24 O96", "side_Å": 12.8, "film's_density_g/cm³": 5.08}, "site": "cell 4, site 161, an O that was chosen at random, apart from its cell's others", "cell's_gap_eV": {"r²SCAN": 1.93, "HSE06": 3.16, "DD-PBE0": 4.5, "HISS": 4.12, "HSE06, relaxed": 3.23}, "calculated_static_permittivity_in_the_correction": 10.4, "charges": [{"charge": "0", "starting_structures": "45", "it_is": "a peroxide ion", "bonds": ["O–O at 1.493 Å"], "its_anions": [{"atom": "O", "its_metals_(and_how_many_O_each_has)": "Ga at 1.90 Å (4 O)", "Bader_charge_e": -0.69}, {"atom": "O", "its_metals_(and_how_many_O_each_has)": "Zn at 2.05 Å (4 O), Zn at 2.08 Å (4 O), Ga at 2.19 Å (5 O)", "Bader_charge_e": -0.73}], "from_the_chosen_site_Å": 3.08, "film's_change": {"furthest_move": "O by 1.21 Å", "move_over_0.5_Å": "3 O, 2 Zn and 1 Ga", "bonds_broken": "1 Ga–O and 1 Zn–O", "bonds_made": "2 Ga–O and 2 Zn–O"}, "atoms_within_3.5_Å_xyz": "O 0.59 -0.13 0.44; O -0.59 0.13 -0.44; Zn 0.14 2.06 -0.75; Ga 0.04 0.41 2.17; Zn -0.90 -1.15 -2.01; Ga -2.61 0.09 0.39; O -1.79 0.57 2.09; Ga 2.75 0.15 -0.65; O 2.06 1.92 -1.00; O -2.74 -0.75 -1.33; O 2.32 -0.64 -2.20; O -0.68 -2.55 1.92; O -0.74 3.13 0.56; O 3.05 -0.82 0.92; O 0.95 1.86 2.72", "its_own_atoms'_wavenumbers_cm⁻¹": [855, 521, 403, 324, 263, 226], "formation_energy_eV": {"r²SCAN": 0.63, "HSE06": 0.86, "DD-PBE0": 0.87, "HISS": 0.88, "HSE06, relaxed": 0.85}, "to_add_for_a_free_energy_eV": {"against": "0.2 bar of O₂", "100 °C": 0.37}}, {"charge": "−1", "starting_structures": "7", "its_anions": [{"atom": "O", "its_metals_(and_how_many_O_each_has)": "Zn at 1.96 Å (4 O), Ga at 1.97 Å (5 O), Zn at 2.03 Å (4 O)", "Bader_charge_e": -0.97, "spin": 0.55}], "atoms_with_at_least_0.1_of_the_hole's_spin": [{"atom": "O", "its_metals_(and_how_many_O_each_has)": "Zn at 1.96 Å (4 O), Ga at 1.97 Å (5 O), Zn at 2.03 Å (4 O)", "Bader_charge_e": -0.97, "spin": 0.55, "is_the_defect's_own_atom": true}, {"atom": "O", "its_metals_(and_how_many_O_each_has)": "Ga at 1.84 Å (5 O), Ga at 1.86 Å (4 O), Zn at 1.92 Å (4 O)", "Bader_charge_e": -1.22, "spin": 0.2, "from_the_first_Å": 2.43, "is_the_defect's_own_atom": false}], "from_the_chosen_site_Å": 3.78, "film's_change": {"furthest_move": "O by 1.12 Å", "move_over_0.5_Å": "4 O, 2 Zn and 2 Ga", "bonds_broken": "1 Ga–O and 1 Zn–O", "bonds_made": "2 Ga–O and 2 Zn–O"}, "atoms_within_3.5_Å_xyz": "O 0.00 0.00 0.00; Zn -1.82 -0.23 -0.69; Ga 1.68 0.96 0.40; Zn 0.86 -1.30 -1.30; O 2.11 0.15 -1.19; O -1.66 1.15 1.50; O -0.93 -1.68 -1.96; O 1.87 0.09 2.09; O 0.96 2.74 0.19; Zn -0.99 2.78 0.58; O 0.54 -2.84 1.38; O -2.07 0.82 -2.42; Ga 1.77 -1.75 2.31; O -2.18 -2.68 0.41", "formation_energy_eV": {"r²SCAN": -0.38, "HSE06": -0.15, "DD-PBE0": -0.69, "HISS": -0.53, "HSE06, relaxed": -0.22}, "of_which_the_images'_correction_in_r²SCAN_eV": 0.11, "the_hole_as_it_relaxed_in_HSE06_directly,_with_that_method's_lengths_and_spins": {"its_anions": [{"atom": "O", "its_metals_(and_how_many_O_each_has)": "Zn at 1.96 Å (4 O), Ga at 1.99 Å (5 O), Zn at 2.42 Å (5 O)", "spin": 0.75}], "atoms_with_at_least_0.1_of_the_hole's_spin": [{"atom": "O", "its_metals_(and_how_many_O_each_has)": "Zn at 1.96 Å (4 O), Ga at 1.99 Å (5 O), Zn at 2.42 Å (5 O)", "spin": 0.75, "is_the_defect's_own_atom": true}, {"atom": "O", "its_metals_(and_how_many_O_each_has)": "Ga at 1.81 Å (5 O), Ga at 1.84 Å (4 O), Zn at 1.91 Å (5 O)", "spin": 0.1, "from_the_first_Å": 2.45, "is_the_defect's_own_atom": false}, {"atom": "O", "its_metals_(and_how_many_O_each_has)": "Ga at 1.87 Å (4 O), Ga at 1.94 Å (5 O), Zn at 1.99 Å (4 O)", "spin": 0.1, "from_the_first_Å": 2.37, "is_the_defect's_own_atom": false}], "from_the_chosen_site_Å": 3.67, "from_the_other_charges'_forms_Å": {"0": 1.7, "−2": 0.3}, "film's_change": {"furthest_move": "O by 1.12 Å", "move_over_0.5_Å": "4 O, 2 Ga and 2 Zn", "bonds_broken": "1 Ga–O and 2 Zn–O", "bonds_made": "2 Ga–O and 2 Zn–O"}, "formation_energy_eV": {"HSE06, relaxed": -0.22}}}, {"charge": "−2", "starting_structures": "39", "it_is": "an oxide ion", "its_anions": [{"atom": "O", "its_metals_(and_how_many_O_each_has)": "Ga at 1.88 Å (5 O), Zn at 1.91 Å (4 O), Zn at 1.94 Å (5 O)", "Bader_charge_e": -1.3}], "from_the_chosen_site_Å": 3.88, "film's_change": {"furthest_move": "O by 1.20 Å", "move_over_0.5_Å": "5 O, 2 Zn and 2 Ga", "bonds_broken": "1 Ga–O and 1 Zn–O", "bonds_made": "2 Ga–O and 2 Zn–O"}, "atoms_within_3.5_Å_xyz": "O 0.00 0.00 0.00; Ga 1.59 0.90 0.44; Zn -1.83 -0.17 -0.49; Zn 0.83 -1.23 -1.25; O 2.37 0.17 -1.11; O -1.81 1.18 1.65; O -1.06 -1.68 -1.86; O 1.79 0.08 2.19; O 0.88 2.73 0.30; Zn -1.07 2.75 0.70; O -2.19 0.84 -2.29; O 0.43 -2.87 1.53; Ga 1.66 -1.74 2.42; O 2.01 -2.70 -0.90", "its_own_atoms'_wavenumbers_cm⁻¹": [658, 481, 214], "highest_filled_Kohn–Sham_level,_where_it's_over_the_valence_edge_and_lies_at_the_defect,_from_the_conduction_edge_eV": {"r²SCAN": -1.03, "HSE06": -2.21, "DD-PBE0": -3.55, "HISS": -3.15, "HSE06, relaxed": -2.15}, "formation_energy_eV": {"r²SCAN": -1.45, "HSE06": -1.71, "DD-PBE0": -2.83, "HISS": -2.52, "HSE06, relaxed": -1.77}, "of_which_the_images'_correction_in_r²SCAN_eV": 0.51, "to_add_for_a_free_energy_eV": {"against": "0.2 bar of O₂"}}], "between_the_charges'_forms_in_r²SCAN_Å": {"0 and −1": 1.9, "0 and −2": 2.0, "−1 and −2": 0.2}, "levels_from_the_conduction_edge_eV": {"(0/−2)": {"r²SCAN": -1.04, "HSE06": -1.28, "DD-PBE0": -1.85, "HISS": -1.7, "HSE06, relaxed": -1.31}, "(0/−1)": {"r²SCAN": -1.01, "HSE06": -1.01, "DD-PBE0": -1.56, "HISS": -1.41, "HSE06, relaxed": -1.07}, "(−1/−2)": {"r²SCAN": -1.07, "HSE06": -1.55, "DD-PBE0": -2.13, "HISS": -1.99, "HSE06, relaxed": -1.55}}, "those_levels_over_the_valence_edge_eV": {"(0/−2)": {"r²SCAN": 0.89, "HSE06": 1.87, "DD-PBE0": 2.66, "HISS": 2.42, "HSE06, relaxed": 1.92}, "(0/−1)": {"r²SCAN": 0.93, "HSE06": 2.15, "DD-PBE0": 2.94, "HISS": 2.71, "HSE06, relaxed": 2.16}, "(−1/−2)": {"r²SCAN": 0.86, "HSE06": 1.6, "DD-PBE0": 2.37, "HISS": 2.12, "HSE06, relaxed": 1.68}}, "correlation_energy_U,_the_second_electron's_level_less_the_first's_eV": {"r²SCAN": -0.06, "HSE06": -0.54, "DD-PBE0": -0.57, "HISS": -0.58, "HSE06, relaxed": -0.48}, "stablest_of_these_charges_at_the_conduction_edge,_before_any_hop": {"r²SCAN": "−2", "HSE06": "−2", "DD-PBE0": "−2", "HISS": "−2", "HSE06, relaxed": "−2"}, "those_methods_agree_on_it": true, "notes": ["At charge −1, the film doesn't go back once the defect is undone, but in r²SCAN stays 0.17 eV over where it began.", "At charge −2, the film doesn't go back once the defect is undone, but in r²SCAN stays 0.17 eV over where it began."], "note_on_the_runs": "A run of rough relaxations has up to four, with the time of all and the steps of the longest.", "run_times": ["rough r²SCAN relaxations of a search, in our DFT code, 36 runs (168 to 169 atoms): 212 to 2,111 s each on 4 vCPUs (AMD EPYC, Intel Xeon).", "relaxations with a learned potential, and not DFT, 2 runs (169 atoms): 5 to 7 s each on one shared H100.", "r²SCAN relaxation and single point, in our DFT code, 6 runs (168 to 169 atoms): 215 to 364 s each on 8 vCPUs (AMD EPYC, Intel Xeon).", "single points in HSE06, DD-PBE0, HISS, with the search for lower states, in our DFT code, 3 runs (169 atoms): 39 to 118 s each on one H100.", "HSE06 relaxation and single point, in our DFT code, 4 runs (169 atoms): 20 to 51 s each on one H100.", "r²SCAN force constants by finite differences, in our DFT code, 3 runs (168 to 169 atoms): 168 to 464 s each on 8 vCPUs (AMD EPYC).", "the molecule O₂ in each method, in our DFT code (2 atoms): 43 s on one H200.", "rough r²SCAN relaxations of a search, in our DFT code (168 atoms): 7 s on one H200.", "r²SCAN relaxation and single point, in our DFT code (168 atoms): 10 s on one H200.", "single points in HSE06, DD-PBE0, HISS, with the search for lower states, in our DFT code (168 atoms): 38 s on one H200.", "HSE06 relaxation and single point, in our DFT code (168 atoms): 18 s on one H200.", "single points in r²SCAN, HSE06, DD-PBE0, HISS, with the search for lower states, in our DFT code (168 atoms): 110 s on one H200.", "single points in HSE06, with the search for lower states, in our DFT code (168 atoms): 33 s on one H200."]}